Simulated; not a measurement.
{"formula": "YIn3Br6", "space_group": "P2_1/c", "property": "refractive index and optical absorption", "method": {"name": "r²SCAN+rVV10 by independent particles, moved to HSE06's gap, without excitons, local fields, phonons or spin–orbit coupling", "program": "dft", "known_error": "In our tests on 54 crystals with direct gaps over 1.2 eV, it missed the refractive index measured below the gap by 3% on average, while Abbe numbers were about a quarter too high, and absorption near the edge was often only half the measured."}, "notes": ["The onsets share the error of HSE06's gap. In our tests on 31 oxides and halides of Zn, Cd, Ga, In, Ge, Sn or Sb, HSE06's gap was nearly always narrower than the measured one, by 0.55 eV on average.", "Coordinates of k are in the reciprocal axes of the conventional cell.", "The remaining notes are on the crystal's structure and ground state.", "The gap of a halide in r²SCAN+rVV10 is typically 25 to 35% too narrow, by our tests."], "structure": {"cell": {"a": 7.279, "b": 8.685, "c": 12.313, "beta": 119.36}, "sites": [["Y", "2a", 0, 0, 0], ["In", "2d", 0.5, 0, 0.5], ["In", "4e", 0.3087, 0.0927, 0.761], ["Br", "4e", 0.0798, 0.069, 0.2408], ["Br", "4e", 0.2232, 0.7243, 0.0791], ["Br", "4e", 0.3663, 0.1559, 0.0431]], "relaxed_in": "r²SCAN+rVV10", "starting_structure": "a calculated one from the Open Quantum Materials Database"}, "values": {"refractive_index_at_long_wavelengths": 2.17, "electronic_permittivity": 4.7, "refractive_index_at_589_nm": 2.29, "refractive_index_at_589_nm_by_polarisation": {"at 46° from c": 2.26, "at 17° from a": 2.3, "along b": 2.32}, "birefringence_at_long_wavelengths": 0.048, "birefringence_at_589_nm": 0.055, "abbe_number": 12, "onset_of_direct_absorption_at_1_per_μm_eV": 3.56, "onset_above_band_gap_eV": 0.17, "onset_of_direct_absorption_at_10_per_μm_eV": 3.65, "direct_absorption_at_589_nm_per_μm": 0, "efficiency_of_an_ideal_solar_cell_0.5_μm_thick_by_direct_absorption_percent": 1.0}, "ground_state": {"method": "r²SCAN+rVV10", "program": "dft", "energy_above_hull_meV_per_atom": 32, "magnetic_order": "none"}, "notes_on_the_results": {"notes": ["Every transition is moved up by 0.50 eV, which makes the least direct gap 3.51 eV, as in HSE06. The band gap in HSE06 is 3.39 eV, and without phonons nothing is absorbed between the two.", "The transition across r²SCAN+rVV10's least direct gap, at the zone-boundary point k = (0.5, 0, 0), is forbidden or nearly so: its Kane energy 2|p|²/m is under 0.01 eV. The first transition at that point whose mean Kane energy is 1 eV or more lies 0.16 eV higher.", "The polarisations' onsets lie close together: their spread, from where one reaches 1 per μm to where all do, is 0.06 eV.", "Up to 11 eV, the mean ε₂, smoothed by 0.1 eV, has a peak of 9.1 at 5.7 eV."]}, "run_times": {"this_property": ["HSE06 single point with band energies (20 atoms, 16 k-points, bands at 5 k-points): 36 s on 32 vCPUs (Intel Xeon).", "r²SCAN+rVV10 single point with independent-particle optics (20 atoms, 24 k-points, 12-point k-mesh for the optics, 218 bands, k·p interpolation between the k-points): 3.2 min on 4 vCPUs (Intel Xeon).", "r²SCAN+rVV10 single point with independent-particle optics (20 atoms, 24 k-points, 1 k-point for the optics, 57 empty bands): 17 s on 16 vCPUs (AMD EPYC).", "Together these used 37 vCPU-minutes."]}}